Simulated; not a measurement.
{"formula": "TlCdCl3", "space_group": "Pnma", "property": "shifts of the vibrations at Γ with pressure", "method": {"name": "harmonic modes at Γ, from force constants by displacements in r²SCAN+rVV10, in cells with 2% less and more volume, with the shape and atoms relaxed", "program": "The DFT code, with our own scripts for the modes and their slopes", "known_error": "In our tests on 14 insulators without moments, half of 62 measured slopes, all under 10 cm⁻¹ per GPa, were met within 0.4, and nine in ten within 1.1."}, "notes": ["A Grüneisen parameter is −d ln ν/d ln V, and a slope is that times the frequency over the bulk modulus, both at zero pressure and 0 K.", "Under 50 cm⁻¹ neither a Grüneisen parameter nor a slope counts as a value, since a small error in the forces can change them much.", "In our tests, two codes' Grüneisen parameters differed by up to 0.15 for lines above 170 cm⁻¹, and mostly by up to 0.4 for those from 90 to 150, and none under 90 was compared. For a line near 90 cm⁻¹ that pressure softens fast, they were −5.9 and −4.4.", "Polar modes are taken at their transverse frequencies.", "The vibrations are calculated without spin–orbit coupling, which can shift them with such heavy atoms.", "The remaining notes are on the crystal's structure and ground state.", "Without spin–orbit coupling, the gap in r²SCAN+rVV10 of a halide of Tl or Pb is typically about 10% too narrow.", "With spin–orbit coupling a gap in r²SCAN+rVV10 is usually too narrow, so it needn't be nearer the real one than the gap without."], "structure": {"cell": {"a": 8.857, "b": 3.942, "c": 14.735}, "sites": [["Tl", "4c", 0.0702, 0.25, 0.176], ["Cd", "4c", 0.3323, 0.25, 0.9431], ["Cl", "4c", 0.2096, 0.25, 0.7876], ["Cl", "4c", 0.3341, 0.25, 0.5048], ["Cl", "4c", 0.4751, 0.25, 0.103]], "relaxed_in": "r²SCAN+rVV10", "starting_structure": "a calculated one from the Materials Project"}, "values": {"highest_mode_slope_cm-1_per_GPa": 6.2, "highest_mode_gruneisen_parameter": 0.75, "least_gruneisen_parameter_of_modes_from_50_cm-1": 0.5, "modes": [{"frequency_cm-1": 26, "symmetry": "Ag", "allowed_in": "Raman", "gruneisen_parameter": null, "slope_cm-1_per_GPa": null, "kinetic_energy_and_motion": "Tl 93%"}, {"frequency_cm-1": 27, "symmetry": "B1g", "allowed_in": "Raman", "gruneisen_parameter": null, "slope_cm-1_per_GPa": null, "kinetic_energy_and_motion": "Tl 95%"}, {"frequency_cm-1": 30, "symmetry": "Au", "allowed_in": "neither Raman nor infrared", "gruneisen_parameter": null, "slope_cm-1_per_GPa": null, "kinetic_energy_and_motion": "Tl 45%, Cd 37%, Cl 18%"}, {"frequency_cm-1": 31, "symmetry": "B1u", "allowed_in": "infrared", "gruneisen_parameter": null, "slope_cm-1_per_GPa": null, "kinetic_energy_and_motion": "Cd 49%, Cl 28%, Tl 24%"}, {"frequency_cm-1": 35, "symmetry": "B3g", "allowed_in": "Raman", "gruneisen_parameter": null, "slope_cm-1_per_GPa": null, "kinetic_energy_and_motion": "Tl 99%"}, {"frequency_cm-1": 35, "symmetry": "Ag", "allowed_in": "Raman", "gruneisen_parameter": null, "slope_cm-1_per_GPa": null, "kinetic_energy_and_motion": "Tl 64%, Cd 27%"}, {"frequency_cm-1": 38, "symmetry": "Au", "allowed_in": "neither Raman nor infrared", "gruneisen_parameter": null, "slope_cm-1_per_GPa": null, "kinetic_energy_and_motion": "Tl 55%, Cd 31%"}, {"frequency_cm-1": 39, "symmetry": "B2u", "allowed_in": "infrared", "gruneisen_parameter": null, "slope_cm-1_per_GPa": null, "kinetic_energy_and_motion": "Tl 47%, Cd 37%, Cl 16%"}, {"frequency_cm-1": 40, "symmetry": "B3u", "allowed_in": "infrared", "gruneisen_parameter": null, "slope_cm-1_per_GPa": null, "kinetic_energy_and_motion": "Tl 75%, Cd 16%"}, {"frequency_cm-1": 41, "symmetry": "B2g", "allowed_in": "Raman", "gruneisen_parameter": null, "slope_cm-1_per_GPa": null, "kinetic_energy_and_motion": "Tl 73%, Cd 20%"}, {"frequency_cm-1": 46, "symmetry": "B3u", "allowed_in": "infrared", "gruneisen_parameter": null, "slope_cm-1_per_GPa": null, "kinetic_energy_and_motion": "Tl 66%, Cl 21%"}, {"frequency_cm-1": 55, "symmetry": "B1u", "allowed_in": "infrared", "gruneisen_parameter": 2.7, "slope_cm-1_per_GPa": 5.0, "kinetic_energy_and_motion": "Tl 49%, Cl 26%, Cd 24%"}, {"frequency_cm-1": 56, "symmetry": "B2g", "allowed_in": "Raman", "gruneisen_parameter": 1.8, "slope_cm-1_per_GPa": 3.3, "kinetic_energy_and_motion": "Tl 88%"}, {"frequency_cm-1": 57, "symmetry": "B3u", "allowed_in": "infrared", "gruneisen_parameter": 2.7, "slope_cm-1_per_GPa": 5.2, "kinetic_energy_and_motion": "Cd 63%, Cl 35%"}, {"frequency_cm-1": 59, "symmetry": "B1g", "allowed_in": "Raman", "gruneisen_parameter": 1.3, "slope_cm-1_per_GPa": 2.6, "kinetic_energy_and_motion": "Cd 82%, Cl 18%"}, {"frequency_cm-1": 60, "symmetry": "B3g", "allowed_in": "Raman", "gruneisen_parameter": 1.4, "slope_cm-1_per_GPa": 2.8, "kinetic_energy_and_motion": "Cd 82%, Cl 17%"}, {"frequency_cm-1": 60, "symmetry": "B2g", "allowed_in": "Raman", "gruneisen_parameter": 1.7, "slope_cm-1_per_GPa": 3.4, "kinetic_energy_and_motion": "Cd 49%, Tl 27%, Cl 24%"}, {"frequency_cm-1": 61, "symmetry": "B1u", "allowed_in": "infrared", "gruneisen_parameter": 2.5, "slope_cm-1_per_GPa": 5.2, "kinetic_energy_and_motion": "Tl 72%, Cl 18%"}, {"frequency_cm-1": 66, "symmetry": "Ag", "allowed_in": "Raman", "gruneisen_parameter": 2.9, "slope_cm-1_per_GPa": 6.5, "kinetic_energy_and_motion": "Cd 39%, Tl 34%, Cl 27%"}, {"frequency_cm-1": 86, "symmetry": "Ag", "allowed_in": "Raman", "gruneisen_parameter": 0.8, "slope_cm-1_per_GPa": 2.3, "kinetic_energy_and_motion": "Cd 58%, Cl 38%"}, {"frequency_cm-1": 92, "symmetry": "B2g", "allowed_in": "Raman", "gruneisen_parameter": 1.0, "slope_cm-1_per_GPa": 3.0, "kinetic_energy_and_motion": "Cd 63%, Cl 29%"}, {"frequency_cm-1": 97, "symmetry": "B2u", "allowed_in": "infrared", "gruneisen_parameter": 2.1, "slope_cm-1_per_GPa": 6.9, "kinetic_energy_and_motion": "Cl 86%"}, {"frequency_cm-1": 99, "symmetry": "B1g", "allowed_in": "Raman", "gruneisen_parameter": 2.1, "slope_cm-1_per_GPa": 7.0, "kinetic_energy_and_motion": "Cl 94%"}, {"frequency_cm-1": 100, "symmetry": "B1u", "allowed_in": "infrared", "gruneisen_parameter": 1.7, "slope_cm-1_per_GPa": 5.6, "kinetic_energy_and_motion": "Cl 84%"}, {"frequency_cm-1": 101, "symmetry": "B3u", "allowed_in": "infrared", "gruneisen_parameter": 3.0, "slope_cm-1_per_GPa": 10.3, "kinetic_energy_and_motion": "Cl 94%"}, {"frequency_cm-1": 101, "symmetry": "Ag", "allowed_in": "Raman", "gruneisen_parameter": 2.2, "slope_cm-1_per_GPa": 7.3, "kinetic_energy_and_motion": "Cl 78%, Cd 19%"}, {"frequency_cm-1": 107, "symmetry": "B2g", "allowed_in": "Raman", "gruneisen_parameter": 1.7, "slope_cm-1_per_GPa": 6.2, "kinetic_energy_and_motion": "Cl 90%"}, {"frequency_cm-1": 109, "symmetry": "Au", "allowed_in": "neither Raman nor infrared", "gruneisen_parameter": 2.0, "slope_cm-1_per_GPa": 7.6, "kinetic_energy_and_motion": "Cl 97%"}, {"frequency_cm-1": 110, "symmetry": "B3g", "allowed_in": "Raman", "gruneisen_parameter": 2.0, "slope_cm-1_per_GPa": 7.5, "kinetic_energy_and_motion": "Cl 99%"}, {"frequency_cm-1": 116, "symmetry": "Ag", "allowed_in": "Raman", "gruneisen_parameter": 1.6, "slope_cm-1_per_GPa": 6.4, "kinetic_energy_and_motion": "Cl 93%"}, {"frequency_cm-1": 119, "symmetry": "B3u", "allowed_in": "infrared", "gruneisen_parameter": 1.3, "slope_cm-1_per_GPa": 5.2, "kinetic_energy_and_motion": "Cl 77%, Cd 21%"}, {"frequency_cm-1": 125, "symmetry": "Au", "allowed_in": "neither Raman nor infrared", "gruneisen_parameter": 1.9, "slope_cm-1_per_GPa": 8.1, "kinetic_energy_and_motion": "Cl 94%; stretches Cd–Cl"}, {"frequency_cm-1": 125, "symmetry": "B2u", "allowed_in": "infrared", "gruneisen_parameter": 2.0, "slope_cm-1_per_GPa": 8.3, "kinetic_energy_and_motion": "Cl 96%; stretches Cd–Cl"}, {"frequency_cm-1": 133, "symmetry": "B3g", "allowed_in": "Raman", "gruneisen_parameter": 1.5, "slope_cm-1_per_GPa": 6.7, "kinetic_energy_and_motion": "Cl 100%; stretches Cd–Cl"}, {"frequency_cm-1": 134, "symmetry": "B1g", "allowed_in": "Raman", "gruneisen_parameter": 1.6, "slope_cm-1_per_GPa": 7.0, "kinetic_energy_and_motion": "Cl 100%; stretches Cd–Cl"}, {"frequency_cm-1": 136, "symmetry": "B1u", "allowed_in": "infrared", "gruneisen_parameter": 1.3, "slope_cm-1_per_GPa": 5.8, "kinetic_energy_and_motion": "Cl 81%, Cd 18%"}, {"frequency_cm-1": 144, "symmetry": "B2g", "allowed_in": "Raman", "gruneisen_parameter": 1.4, "slope_cm-1_per_GPa": 6.8, "kinetic_energy_and_motion": "Cl 93%"}, {"frequency_cm-1": 155, "symmetry": "B3u", "allowed_in": "infrared", "gruneisen_parameter": 0.5, "slope_cm-1_per_GPa": 2.8, "kinetic_energy_and_motion": "Cl 96%; stretches Cd–Cl"}, {"frequency_cm-1": 162, "symmetry": "Ag", "allowed_in": "Raman", "gruneisen_parameter": 0.9, "slope_cm-1_per_GPa": 4.9, "kinetic_energy_and_motion": "Cl 93%; stretches Cd–Cl"}, {"frequency_cm-1": 170, "symmetry": "Au", "allowed_in": "neither Raman nor infrared", "gruneisen_parameter": 1.52, "slope_cm-1_per_GPa": 8.7, "kinetic_energy_and_motion": "Cl 76%, Cd 24%; stretches Cd–Cl"}, {"frequency_cm-1": 170, "symmetry": "B2u", "allowed_in": "infrared", "gruneisen_parameter": 1.54, "slope_cm-1_per_GPa": 8.8, "kinetic_energy_and_motion": "Cl 77%, Cd 23%; stretches Cd–Cl"}, {"frequency_cm-1": 174, "symmetry": "B1u", "allowed_in": "infrared", "gruneisen_parameter": 0.78, "slope_cm-1_per_GPa": 4.6, "kinetic_energy_and_motion": "Cl 83%, Cd 17%; stretches Cd–Cl"}, {"frequency_cm-1": 178, "symmetry": "B2g", "allowed_in": "Raman", "gruneisen_parameter": 1.2, "slope_cm-1_per_GPa": 7.2, "kinetic_energy_and_motion": "Cl 93%; stretches Cd–Cl"}, {"frequency_cm-1": 183, "symmetry": "B1u", "allowed_in": "infrared", "gruneisen_parameter": 1.13, "slope_cm-1_per_GPa": 7.0, "kinetic_energy_and_motion": "Cl 75%, Cd 25%; stretches Cd–Cl"}, {"frequency_cm-1": 183, "symmetry": "B3u", "allowed_in": "infrared", "gruneisen_parameter": 1.11, "slope_cm-1_per_GPa": 6.8, "kinetic_energy_and_motion": "Cl 78%, Cd 22%; stretches Cd–Cl"}, {"frequency_cm-1": 191, "symmetry": "B1g", "allowed_in": "Raman", "gruneisen_parameter": 1.55, "slope_cm-1_per_GPa": 9.9, "kinetic_energy_and_motion": "Cl 83%, Cd 17%; stretches Cd–Cl"}, {"frequency_cm-1": 191, "symmetry": "B3g", "allowed_in": "Raman", "gruneisen_parameter": 1.54, "slope_cm-1_per_GPa": 9.9, "kinetic_energy_and_motion": "Cl 83%, Cd 17%; stretches Cd–Cl"}, {"frequency_cm-1": 195, "symmetry": "Ag", "allowed_in": "Raman", "gruneisen_parameter": 1.11, "slope_cm-1_per_GPa": 7.3, "kinetic_energy_and_motion": "Cl 78%, Cd 22%; stretches Cd–Cl"}, {"frequency_cm-1": 201, "symmetry": "B2g", "allowed_in": "Raman", "gruneisen_parameter": 0.74, "slope_cm-1_per_GPa": 5.0, "kinetic_energy_and_motion": "Cl 82%, Cd 17%; stretches Cd–Cl"}, {"frequency_cm-1": 209, "symmetry": "B1u", "allowed_in": "infrared", "gruneisen_parameter": 0.86, "slope_cm-1_per_GPa": 6.1, "kinetic_energy_and_motion": "Cl 83%, Cd 16%; stretches Cd–Cl"}, {"frequency_cm-1": 220, "symmetry": "Ag", "allowed_in": "Raman", "gruneisen_parameter": 0.73, "slope_cm-1_per_GPa": 5.5, "kinetic_energy_and_motion": "Cl 90%; stretches Cd–Cl"}, {"frequency_cm-1": 222, "symmetry": "B2g", "allowed_in": "Raman", "gruneisen_parameter": 0.91, "slope_cm-1_per_GPa": 6.8, "kinetic_energy_and_motion": "Cl 94%; stretches Cd–Cl"}, {"frequency_cm-1": 227, "symmetry": "B3u", "allowed_in": "infrared", "gruneisen_parameter": 0.6, "slope_cm-1_per_GPa": 4.6, "kinetic_energy_and_motion": "Cl 88%; stretches Cd–Cl"}, {"frequency_cm-1": 232, "symmetry": "B1u", "allowed_in": "infrared", "gruneisen_parameter": 0.72, "slope_cm-1_per_GPa": 5.7, "kinetic_energy_and_motion": "Cl 96%; stretches Cd–Cl"}, {"frequency_cm-1": 240, "symmetry": "Ag", "allowed_in": "Raman", "gruneisen_parameter": 0.82, "slope_cm-1_per_GPa": 6.7, "kinetic_energy_and_motion": "Cl 89%; stretches Cd–Cl"}, {"frequency_cm-1": 241, "symmetry": "B3u", "allowed_in": "infrared", "gruneisen_parameter": 0.79, "slope_cm-1_per_GPa": 6.4, "kinetic_energy_and_motion": "Cl 78%, Cd 21%; stretches Cd–Cl"}, {"frequency_cm-1": 245, "symmetry": "B2g", "allowed_in": "Raman", "gruneisen_parameter": 0.75, "slope_cm-1_per_GPa": 6.2, "kinetic_energy_and_motion": "Cl 83%, Cd 17%; stretches Cd–Cl"}], "bulk_modulus_GPa": 30, "percent_change_of_axes_for_1_percent_of_volume": {"a": 0.49, "b": 0.22, "c": 0.29}}, "ground_state": {"method": "r²SCAN+rVV10", "program": "dft", "energy_above_hull_meV_per_atom": 0, "magnetic_order": "none"}, "notes_on_the_results": {"notes": ["A separate calculation of its harmonic spectrum, by frozen waves, found no imaginary mode at its own wavevectors."]}, "run_times": {"this_property": ["r²SCAN+rVV10 relaxation in a fixed cell, 6 runs (20 atoms, 84 k-points): from 12 s (1 step) to 31 s (4 steps) on 16 vCPUs, summing to 2.0 min.", "r²SCAN+rVV10 finite-difference Γ-point phonons with their ground state, 3 runs (20 atoms, 20 k-points): 47 to 77 s each on 16 vCPUs (AMD EPYC), summing to 3.0 min.", "Together these used 80 vCPU-minutes."]}}